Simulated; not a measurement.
{"stack_from_the_bottom_up": "Ir(111) | about 3 N atoms per nm² | Ir(111)", "subject": "The electrical resistance and the adhesion of a join that holds foreign atoms, such as an etch, a precursor or the air leaves, as at the floor of a via in a chip's wiring.", "series": ["Conductors on both sides of about 3 N atoms per nm² (what changes is the conductor)", "N between two crystals of Ir(111) (what changes is its amount)", "About 3 foreign atoms per nm² between two crystals of Ir(111) (what changes is their element)"], "method": {"structure": "Plane-wave PAW r²SCAN in our DFT code, at 0 K, with a smooth cutoff centred on 570 eV and no spin–orbit coupling. The slab has 92 atoms and 58 Å², with vacuum beyond it and a dipole correction. Its crystals share one plane lattice, at which each bulk was relaxed along the normal. Each lead's outer planes keep that bulk's spacing, and the upper ones move as one block. The rest was relaxed with 12 k-points in the plane and 0.2 eV of Gaussian smearing, without spin.", "search": "The learned potentials PET-MAD-XS and PET-MAD proposed forms, in 810 relaxations and short anneals. Those varied each crystal's translation and twin, the foreign atoms' places, and the number of each lead's atoms at its face (by whole formula units), which come from or go to its bulk. 4 of 4 independent searches ended within 0.01 J/m² of PET-MAD's lowest. r²SCAN relaxed 15 forms, and the lowest that kept both leads' crystals whole is given. The faces, their orientation and the repeat were chosen, and the foreign atoms were kept at the join and from forming a gas's molecules, so their loss wasn't tried.", "resistance": "Landauer transmission at zero bias between two semi-infinite perfect crystals, from plane-wave PAW DFT in our DFT code, in r²SCAN, PBEsol, LAK (the meta-GGA of Lebeda, Aschebrock and Kümmel) and PBEsol+SOC (with spin–orbit coupling), all on one structure. The junction's potential comes from a slab of 182 atoms, with about 15 Å or more of each crystal, k-points that span 38 Å or more, a Gaussian smearing of 0.1 eV and no search for lower electronic states. Each crystal's potential comes from a bulk run of its own. The plane waves fade out smoothly around 570 eV in r²SCAN, 480 eV in PBEsol, 570 eV in LAK and 480 eV in PBEsol+SOC. The conductance per area, G, is averaged over the electrons' energies at 300 K, with the atoms at rest, and is summed over 100 inequivalent k-points in r²SCAN, on a fixed mesh of 14×14. With G₁ and G₂ the perfect crystals' ballistic conductances, the specific resistance is 1/G − (1/G₁ + 1/G₂)/2, a formula that takes the arriving electrons' directions to be randomised. 1 fΩ m² is 10⁻¹⁵ Ω m².", "adhesion": "The work of separation is the least that was found for a cut at the join, with the foreign atoms free to take any place on either face, so a fast crack may need more. The leads' atoms only relax after each such move, though that can rebuild a face. None comes from or goes to the bulk on parting, so the faces keep any vacancies of the join. The potentials relaxed 693 partings, and r²SCAN their best 6. Those came from two independent searches, whose works agreed within 0.01 J/m². They tried other places for the foreign atoms only in cuts that ran among them or within about a plane of the nearest, though then from any depth, and only relaxed the other cuts. Each half keeps the stack's plane lattice, and was shaken and relaxed by r²SCAN, with no other search for reconstructions. The energies are single points with 28 k-points and 0.15 eV of smearing, extrapolated to none, each with a search for lower electronic states, which tries other magnetic orders in r²SCAN only. PBEsol and RPBE use r²SCAN's structures, scaled evenly to their own mean volume of the two leads."}, "checks_and_errors": {"resistance": "This method missed its lab check. On sharp joins of 27 pairs of elemental metals, the main method differed from the resistances measured in cold, mostly sputtered multilayers by a factor of 1.8 on average, with 16 too high, and several off by over threefold. A magnet counted by a quarter of the sum of its two spins' resistances. Without the 4 pairs that mix most in those samples the mean factor was 1.6. Where two pairs' measurements differ by over 75%, it ordered them rightly 83% of the time. Through a layer of h-BN it was many orders of magnitude under the one measurement, whose transferred sheet may not have been in clean contact. We found no usable measurement for a conducting liner, a residue or a compound's join. As a second code, SIESTA with TBtrans repeated 88 of our smaller junctions in PBEsol, on the same structures and by the same formula. Of those, 53 had a liner or residue, and 81 were drawn at random. It gave no result on 2 more. It hadn't finished 2 more. Our DFT code's whole resistance differed from SIESTA's by a median 1.9%, and by at most 17%.", "adhesion": "Works of adhesion missed our lab check, on 12 similar pairs, nearly all with Cu. Clean cells at 0 K differed from the measurements, most of which were made hot, by 99% of their size on average (10 too high).", "our_tests_of_these_stacks": "In 12 stacks, longer leads with refined k-points moved the resistance by under 4%, but by 9% through graphene. In eight, denser k-points moved the work by under 1%. The structure is far less sure. Nearly tied forms have differed twofold in resistance. In ten such joins a repeat of 1.6 to 2 times the area, with nearly the same amount, changed the resistance by a median 11% and by up to 33%. It changed the work by a median 11% and by up to 43%, except that the weakest join's doubled. Those changes include any misses of the searches. In 12 drawn at random, a search of twice the effort from another seed ended over 0.01 J/m² lower twice and higher twice, by up to 0.09 J/m² (about 4% of a typical work). ", "limits": "A join with foreign atoms is in the lowest form that was found with the conductors' faces free to rearrange, and not as a process would leave it. Leads of one conductor are aligned or twinned, so their clean join has no ordinary grain boundary and little or no resistance, whereas two conductors' has its own. The repeat is too small for wide islands. Semilocal functionals can make an oxide or a halide conduct too well."}, "layers_in_r²SCAN": {"lower Ir": {"crystal": "fcc", "surface_cells": 9, "principal_strains_in_the_plane_percent": [0.0, 0.0], "strain_along_the_normal_percent": 0.0}, "N": {"atoms": {"N": 2}, "atoms_per_nm2": 3.5, "range_of_their_heights_A": 0.93}, "upper Ir": {"crystal": "fcc", "surface_cells": 9, "principal_strains_in_the_plane_percent": [0.0, 0.0], "strain_along_the_normal_percent": 0.0, "least_angle_between_its_closest_rows_and_those_of_the_crystal_below_deg": 0, "orientation": "the lower lead's"}, "the_conductor's_atoms_at_the_join_beyond_two_perfect_faces": 0}, "resistance": {"by_method": {"r²SCAN": {"specific_resistance_fOhm_m2": 0.266, "conductance_per_fOhm_m2": 1.259, "perfect_crystal's_ballistic_conductance_per_fOhm_m2": 1.9, "percent_of_channels_reflected": 33.6, "change_in_the_resistance_on_every_other_k_point_percent": 0.0}, "PBEsol": {"specific_resistance_fOhm_m2": 0.256, "conductance_per_fOhm_m2": 1.276, "perfect_crystal's_ballistic_conductance_per_fOhm_m2": 1.9, "percent_of_channels_reflected": 32.7, "change_in_the_resistance_on_every_other_k_point_percent": 2.7}, "LAK": {"specific_resistance_fOhm_m2": 0.278, "conductance_per_fOhm_m2": 1.227, "perfect_crystal's_ballistic_conductance_per_fOhm_m2": 1.86, "percent_of_channels_reflected": 34.0, "change_in_the_resistance_on_every_other_k_point_percent": 0.4}, "PBEsol+SOC": {"specific_resistance_fOhm_m2": 0.287, "conductance_per_fOhm_m2": 1.192, "perfect_crystal's_ballistic_conductance_per_fOhm_m2": 1.81, "percent_of_channels_reflected": 34.2, "change_in_the_resistance_on_every_other_k_point_percent": 2.6}}, "range_across_methods_as_percent_of_their_mean": 11.3, "what_it_adds_to_a_via_of_10_by_10_nm_in_r²SCAN_ohm": 2.66}, "adhesion": {"the weakest cut": {"work_of_separation_J_m2": {"r²SCAN": 3.47, "PBEsol": 3.69, "RPBE": 2.62}, "N_atoms_on_each_half": {"lower": 1, "upper": 1}, "outer_layers_of_each_relaxed_half_ending_at_its_face": {"lower": "9 Ir / 9 Ir / 1 N", "upper": "9 Ir / 9 Ir / 1 N"}, "work_functions_of_the_parted_faces_in_r²SCAN_eV": {"lower half": 5.62, "upper half": 5.62}}}, "other_low_forms": [{"r²SCAN_energy_over_the_given_form_J_m2": 0.054, "r²SCAN_specific_resistance_fOhm_m2": 0.265}, {"r²SCAN_energy_over_the_given_form_J_m2": 0.086, "r²SCAN_specific_resistance_fOhm_m2": 0.292}], "with_copper_for_comparison": {"Cu(111) | about 3 N atoms per nm² | Cu(111)": {"specific_resistance_fOhm_m2": {"r²SCAN": 0.542, "PBEsol": 0.532, "LAK": 0.56}, "work_of_separation_J_m2": {"r²SCAN": 2.88, "PBEsol": 3.02, "RPBE": 1.98}}}, "bonds_and_charges_in_r²SCAN": {"N": {"its_atoms": {"N": {"atoms": 2, "mean_bader_charge_e": -0.93}}, "their_neighbours": {"N-N": {"shortest_A": 3.2}, "N-Ir": {"shortest_A": 1.9, "within_2.54_A": {"for_each_atom": 4.0, "mean_A": 1.91}}}, "the_leads'_atoms_that_it_touches_beyond_that_range": {"Ir": {"atoms": 8, "mean_bader_charge_e": 0.26}}}, "the leads' deeper relaxed planes": {"lower Ir": {"Ir": {"atoms": 18, "mean_bader_charge_e": 0.0}}, "upper Ir": {"Ir": {"atoms": 18, "mean_bader_charge_e": 0.0}}}, "net_bader_charge_e_per_nm2": {"N": -3.2}}, "notes": ["From the bottom up, the repeat's layers of atoms around the N are 9 Ir / 9 Ir / 1 N / 1 N / 9 Ir / 9 Ir, with 2.2, 0.7, 0.9, 0.7 and 2.2 Å between their mean heights. The plane there that the fewest bonds between the leads' atoms cross has 76% as many as in the lower crystal, counting a bond as fading from 2.8 to 3.13 Å."], "structure": {"about": "The relaxed slab. Its first 18 atoms and its next 18 are perfect crystal, which the lower and the upper lead continue.", "cell_A": [[8.1564, 0.0, 0.0], [-4.0782, 7.0637, 0.0], [0.0, 0.0, 34.0]], "atoms_A": [["Ir", 2.719, 3.139, 8.72], ["Ir", 1.359, 5.494, 8.72], ["Ir", 4.078, 0.785, 8.72], ["Ir", 5.438, 3.139, 8.72], ["Ir", 4.078, 5.494, 8.72], ["Ir", 6.797, 0.785, 8.72], ["Ir", 0.0, 3.139, 8.72], ["Ir", -1.359, 5.494, 8.72], ["Ir", 1.359, 0.785, 8.72], ["Ir", 1.359, 3.924, 6.5], ["Ir", 0.0, 6.279, 6.5], ["Ir", 2.719, 1.57, 6.5], ["Ir", 4.078, 3.924, 6.5], ["Ir", 2.719, 6.279, 6.5], ["Ir", 5.438, 1.57, 6.5], ["Ir", -1.359, 3.924, 6.5], ["Ir", -2.719, 6.279, 6.5], ["Ir", 0.0, 1.57, 6.5], ["Ir", 1.378, 2.362, 24.466], ["Ir", 0.019, 4.717, 24.466], ["Ir", 2.738, 0.008, 24.466], ["Ir", 4.097, 2.362, 24.466], ["Ir", 2.738, 4.717, 24.466], ["Ir", 5.456, 0.008, 24.466], ["Ir", -1.341, 2.362, 24.466], ["Ir", -2.7, 4.717, 24.466], ["Ir", 0.019, 0.008, 24.466], ["Ir", 2.738, 1.577, 26.686], ["Ir", 1.378, 3.932, 26.686], ["Ir", 0.019, 6.286, 26.686], ["Ir", 5.456, 1.577, 26.686], ["Ir", 4.097, 3.932, 26.686], ["Ir", 2.738, 6.286, 26.686], ["Ir", 0.019, 1.577, 26.686], ["Ir", -1.341, 3.932, 26.686], ["Ir", -2.7, 6.286, 26.686], ["Ir", 6.94, 0.867, 15.369], ["Ir", 5.441, 3.144, 15.447], ["Ir", 4.085, 5.494, 15.447], ["Ir", 1.359, 0.777, 15.444], ["Ir", -0.007, 3.142, 15.445], ["Ir", -1.366, 5.489, 15.157], ["Ir", 3.924, 0.877, 15.35], ["Ir", 2.74, 3.151, 15.452], ["Ir", 1.363, 5.313, 15.35], ["Ir", 5.434, 1.571, 13.157], ["Ir", 4.081, 3.925, 13.191], ["Ir", 2.719, 6.274, 13.157], ["Ir", 0.01, 1.575, 13.136], ["Ir", -1.364, 3.885, 13.133], ["Ir", -2.755, 6.294, 13.133], ["Ir", 2.698, 1.578, 13.134], ["Ir", 1.356, 3.902, 13.134], ["Ir", 0.019, 6.29, 13.122], ["Ir", 4.072, 2.357, 10.929], ["Ir", 2.718, 4.702, 10.929], ["Ir", 5.444, 0.003, 10.923], ["Ir", -1.358, 2.346, 10.914], ["Ir", -2.723, 4.707, 10.922], ["Ir", -0.007, 0.005, 10.914], ["Ir", 1.36, 2.355, 10.892], ["Ir", 0.002, 4.704, 10.919], ["Ir", 2.716, 0.004, 10.919], ["Ir", 5.313, 4.635, 17.817], ["Ir", 0.012, 0.008, 17.738], ["Ir", -1.345, 2.358, 17.738], ["Ir", 0.173, 4.625, 17.835], ["Ir", 2.734, 0.189, 17.835], ["Ir", 1.357, 2.351, 17.734], ["Ir", 2.738, 4.725, 17.741], ["Ir", 5.463, 0.013, 18.028], ["Ir", 4.103, 2.36, 17.741], ["Ir", -1.337, 3.931, 20.028], ["Ir", -2.7, 6.291, 20.028], ["Ir", 0.016, 1.577, 19.995], ["Ir", 1.399, 3.924, 20.051], ["Ir", -0.001, 6.276, 20.064], ["Ir", 2.741, 1.601, 20.051], ["Ir", 4.086, 3.927, 20.049], ["Ir", 2.773, 6.272, 20.053], ["Ir", 5.461, 1.617, 20.053], ["Ir", 0.025, 3.144, 22.257], ["Ir", -1.347, 5.498, 22.262], ["Ir", 1.378, 0.8, 22.257], ["Ir", 2.737, 3.147, 22.294], ["Ir", 1.381, 5.498, 22.267], ["Ir", 4.095, 0.798, 22.267], ["Ir", 5.455, 3.156, 22.271], ["Ir", 4.104, 5.497, 22.271], ["Ir", 6.82, 0.795, 22.263], ["N", 1.336, 7.049, 16.128], ["N", -1.317, 5.517, 17.057]]}, "run_times": ["r²SCAN relaxation of a bulk crystal, in our DFT code (1 atoms): 6 s on 8 vCPUs (AMD EPYC).", "r²SCAN relaxation of the bulk crystals on their common plane lattice, in our DFT code (1 atoms): 10 s on 8 vCPUs (AMD EPYC).", "search for the stack's forms with the learned potentials PET-MAD-XS and PET-MAD, 4 runs (92 atoms): 881 to 1,055 s each on 16 vCPUs (AMD EPYC, Intel Xeon).", "r²SCAN relaxation of the stack, in our DFT code, 15 runs (89 to 92 atoms): 252 to 1,739 s each on 16 vCPUs (AMD EPYC, Intel Xeon).", "r²SCAN single point of a strained bulk crystal, in our DFT code (1 atoms): 11 s on 8 vCPUs (AMD EPYC).", "r²SCAN single point, in our DFT code, 5 runs (46 to 92 atoms): 42 to 57 s each on one H200.", "search for the weakest cut with the learned potentials PET-MAD-XS and PET-MAD, 2 runs (92 atoms): 181 to 283 s each on 16 vCPUs (AMD EPYC).", "r²SCAN relaxation of one of the parted halves, in our DFT code, 12 runs (45 to 47 atoms): 8 to 13 s each on one H200.", "PBEsol relaxation of a bulk crystal, in our DFT code (1 atoms): 5 s on 8 vCPUs (AMD EPYC).", "PBEsol single point, in our DFT code, 3 runs (46 to 92 atoms): 16 to 26 s each on one H200.", "RPBE relaxation of a bulk crystal, in our DFT code (1 atoms): 5 s on 8 vCPUs (AMD EPYC).", "RPBE single point, in our DFT code, 3 runs (46 to 92 atoms): 17 to 27 s each on one H200.", "r²SCAN transmission in our DFT code, 3 runs (182 atoms): 96 to 105 s each on one H200.", "PBEsol transmission in our DFT code (182 atoms): 81 s on one H200.", "LAK transmission in our DFT code (182 atoms): 97 s on one H200.", "PBEsol+SOC transmission in our DFT code (182 atoms): 408 s on one H200."]}